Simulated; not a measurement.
{"formula": "Cs2PCl7", "space_group": "Fm-3m", "property": "relaxed structure and formation energy", "method": {"name": "r²SCAN+rVV10", "program": "dft"}, "notes": ["A learned potential took the relaxation's first steps, and DFT finished it. No distortion of lower symmetry was looked for, except any that an order of spins or orbitals brings, so the crystal may be unstable against one.", "The hull is built from a list of measured and predicted phases of these elements, in the same method. Most of those were relaxed by a learned potential and then loosely by DFT, which in a few left the potential's cell as it was.", "A label such as Cl1 counts that element's sites, in the structure's order.", "The formation energy is relative to bcc Cs, black P (measured enthalpies usually start from red P or else from white P, which lies higher) and Cl₂ molecules.", "Our list of phases has no other structure of this formula, so none was compared.", "The gap of a halide in r²SCAN+rVV10 is typically 25 to 35% too narrow, by our tests."], "values": {"formation_energy_eV_per_atom": -1.415, "energy_above_hull_meV_per_atom": 31, "cohesive_energy_eV_per_atom": 2.84, "band_gap_eV": 1.28, "gap_is_direct": false, "least_direct_gap_eV": 1.71, "density_g_per_cm3": 3.2, "volume_Å3_per_atom": 28.27, "magnetic_order": "none", "dimensions_of_bonding": 3, "is_polar": false, "nearest_neighbours_Å": {"P–Cl": 2.19, "Cl–Cl": 3.02, "Cs–Cl": 3.71}, "neighbours": {"Cs": "12 Cl at 3.71 Å [distorted CsCl₁₂ cuboctahedron]", "P": "6 Cl at 2.19 Å", "Cl1": "6 Cl at 3.02 Å", "Cl2": "1 P at 2.19 Å and 4 Cs at 3.71 Å"}, "lowest_mixture_of_other_formulas": [{"formula": "CsPCl6", "space_group": "Pa-3", "share_of_atoms": 0.8, "formation_energy_eV_per_atom": -1.223, "structure_is_from": "OQMD"}, {"formula": "CsCl", "space_group": "Pm-3m", "share_of_atoms": 0.2, "formation_energy_eV_per_atom": -2.341, "structure_is_from": "the Materials Project"}], "energy_above_that_mixture_meV_per_atom": 31}, "structure": {"cell": {"a": 10.418}, "sites": [["Cs", "8c", 0.25, 0.25, 0.25], ["P", "4a", 0, 0, 0], ["Cl", "4b", 0.5, 0.5, 0.5], ["Cl", "24e", 0.2105, 0, 0]], "relaxed_in": "r²SCAN+rVV10", "before_relaxation": {"source": "a calculated one from the Alexandria database", "space_group": "Fm-3m", "cell": {"a": 10.722}, "sites": [["Cs", "8c", 0.25, 0.25, 0.25], ["P", "4a", 0, 0, 0], ["Cl", "4b", 0.5, 0.5, 0.5], ["Cl", "24e", 0.2064, 0, 0]]}}, "notes_on_the_results": {"notes": ["The relaxed crystal is itself among the listed phases, one from Alexandria.", "No moments survive from a start with parallel spins.", "The band gap is indirect, from L to Γ. The least direct gap lies at X."], "on_the_method": {"known_error": "On compounds with a large volume per atom in our tests, it missed measured formation enthalpies by 0.06 eV per atom and volumes by 1.7% on average. Its competing phases and elements may have used any of our builds. Put on one zero, their energies agreed within 0.13 meV per atom in nine of ten, but about one magnetic run in fifty ended in another state."}}, "run_times": {"relaxation_and_ground_state": ["The learned potential PET-MAD, first guess at the structure, which DFT may not use (10 atoms): 12 s on 4 vCPUs (AMD EPYC).", "r²SCAN+rVV10 single point (10 atoms, 3×3×3 k-mesh, spin-polarised): 8 s on 4 vCPUs (Intel Xeon).", "r²SCAN+rVV10 relaxation, 2 runs (10 atoms): 8 s (5×5×5 k-mesh, 2 steps) and 11 s (3×3×3 k-mesh, 6 steps) on 4 vCPUs (Intel Xeon).", "r²SCAN+rVV10 single point with band energies, 2 runs (10 atoms, 3×3×3 k-mesh): 8 s (bands at 21 k-points) and 11 s (bands at 8 k-points) on 4 vCPUs (Intel Xeon).", "Together these used 3.9 vCPU-minutes."]}}